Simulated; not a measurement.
{"step": "Rh(CH2CHCH2)3* → Rh(CH2CHCH2)2(CH2CHCH)* + H*", "covered_by": "O*, 8 in the cell, or 5.1 a nm²", "face": "Rh(111)", "about": "Part of a network of reactions for the thermal atomic layer deposition of Rh on itself. The slab was cut from the crystal at rev-vdW-DF2's lattice (a = 3.811 Å), and is 6.6 Å thick, with its lowest 50% of atoms held. In rev-vdW-DF2's tests of this slab with Cl, CO and an adatom, a finer k-mesh than the energies' moved an energy of adsorption by up to 0.01 eV (0.6%), a wider cell (where the site was the same) by 0.04 eV (2.1%), and more held layers by 0.06 eV (3.0%), where the percentages are of those energies' mean size. The clean slab has no moment in rev-vdW-DF2, but r²SCAN+rVV10 has a magnetic state that is 3 meV an atom lower, which isn't used.", "method": "Plane-wave PAW DFT in our DFT code. rev-vdW-DF2 made the structures and vibrations, from starts that learned potentials proposed, and r²SCAN+rVV10, optB88-vdW and RPBE are single points on those structures. optB88-vdW is close kin to rev-vdW-DF2, so their agreement shows little. RPBE has no dispersion, so it binds large fragments too weakly, to the slab and to each other. A star marks what is adsorbed. Energies are electronic, with no zero-point energy unless they say so. PET-MAD ran with D3 dispersion. The slab is Rh100, with its lowest 50 atoms held, in a cell of 1.57 nm² by 27.5 Å, with a dipole correction. Its k-mesh is 2×2 shifted for structures and 3×3 for energies, which are extrapolated from a Gaussian smearing of 0.2 eV. Each energy had a search for lower electronic states. rev-vdW-DF2's also tested for a magnet, and the other methods have spin only where it found one. In a bond or a structure the slab's atoms are marked (s) and the layer's (l), and z is from the slab's highest atom under the layer alone. Atoms count as bonded within 1.22 times the sum of their covalent radii plus 0.1 Å, and hollows of different stacking aren't told apart. Wavenumbers are with the slab held still, so by the reduced mass the stretch of a bond to one of its atoms is too low, by up to about half where that atom is much the lighter. The layer is held still too, so the stretch of a heavy atom's bond to one of its light atoms can be several times too low. The layer's copies are spectators, and whatever the equation names is added to them. Every structure has that same count, which stay whole on the slab but are arranged anew, and its energy is taken against the layer alone, as its own search arranged it, which needn't be the lowest way. What is added can squeeze the spectators into the rest of a small cell, which can cost more than on a wide face at this coverage. Only a metal atom that is added, bare or in a complex, may bond to spectators, and not if one of its ligands is their like. Any other bond to one counts as another species, and so as another step. Whether such a layer would form, or last at a process's temperature, isn't tested here. Each reactant and product is at its lowest found, in a cell of its own with the whole layer. But Rh(CH2CHCH2)3* was sought by landing the free molecule, so a lower form may lie behind a barrier. A path may pass through such a form, and the values still count from the given one.", "the_layer_alone_in_rev-vdW-DF2": {"copies_by_their_bonds": {"O to 3 Rh": 8}}, "search": "The learned potential PET-MAD began 18 scans and 40 guesses with the bonds half made, tried tops in 64 further arrangements of the spectators, and refined the lowest. A further search put DFT's top on the clean face among the spectators. Another search began from a low pose of Rh(CH2CHCH2)3* that DFT had relaxed. DFT tried only the lowest few paths, and a lower one may exist. Moves between sites, of the spectators too, are taken to be faster than the step.", "known_errors": ["Against 15 barriers of small molecules on Ru, Rh, Ir and NiAl, derived from measurements (three are those of functionals that match molecular beams, one of them RPBE), the mean absolute error was 0.41 eV (46% of the mean size) in rev-vdW-DF2, 0.50 (55%) in r²SCAN+rVV10, 0.35 (39%) in optB88-vdW and 0.16 (18%) in RPBE. On average rev-vdW-DF2 put the 7 from the gas 0.56 eV (77%) too low, the 5 splittings on the surface 0.29 eV (31%) too low and the 3 recombinations 0.28 eV (22%) too high. In rev-vdW-DF2, 29 differences between them of over 0.2 eV (0.87 on average) were 58% off, and 86% had the right sign. So rev-vdW-DF2 missed our pass mark (0.2 eV and 25%, with differences under 50% off and 85% right in sign). RPBE met it. Trends between faces are barely tested. No measured case had a halogen, a precursor or a large ligand, or was on Mo or a silicide.", "In all 26 whole reactions that were checked against tabulated enthalpies (of metal halides, carbonyls and RuO₄), all four methods put the way from the gaseous precursor to the film too far uphill, by a mean 1.6 to 1.9 eV a molecule (47% to 57% of the mean size). Their spread doesn't show this error, and how it's shared among the steps is unknown.", "That check is of clean faces. Among spectators only two values were checked, water's binding among O on Ru and CO's barrier to burning among O on Rh (with 0.44 of a layer, against the measured 0.5), and the mean absolute error was 0.18 eV (20% of the mean size) in rev-vdW-DF2, 0.33 (37%) in r²SCAN+rVV10, 0.18 (21%) in optB88-vdW and 0.27 (30%) in RPBE. These are too few for a pass.", "A lower arrangement may exist. A fragment that is no step's reactant has seldom had such a start.", "Of 161 random states and tops on covered faces, a search twice as long from another seed found one lower by over 0.1 eV for 29 (18%), by 1.12 eV at most, and only a higher one for 25. It found one for 1 of the 2 that had none.", "In 14 random cases with no spin in the narrower cells, VASP's r²SCAN+rVV10 gave the saddles' heights over their two ends within 0.008 eV of this program's on average (1.0% of their mean size), and 0.04 eV at worst."], "outcome": "The top is a saddle that was converged on DFT's forces, with a negative curvature along its mode. DFT relaxations from its two sides gave the structures before and after it. Those could stop at 0.05 eV/Å, so either may be a shelf and no true minimum.", "top_above_the_reactants_eV": {"covered": {"rev-vdW-DF2": 0.24, "r²SCAN+rVV10": 0.24, "optB88-vdW": 0.28, "RPBE": 0.28, "range": "0.04 eV, 15% of their mean size (0.04 eV without RPBE)"}, "clean": {"rev-vdW-DF2": 0.2, "r²SCAN+rVV10": 0.2, "optB88-vdW": 0.23, "RPBE": 0.22}}, "top_above_the_free_molecule_eV": {"covered": {"rev-vdW-DF2": -1.61, "r²SCAN+rVV10": -2.21, "optB88-vdW": -1.6, "RPBE": 1.31, "range": "3.52 eV, 209% of their mean size (0.61 eV without RPBE)", "signs": "differ, but only by RPBE's"}, "clean": {"rev-vdW-DF2": -2.67, "r²SCAN+rVV10": -3.19, "optB88-vdW": -2.61, "RPBE": 0.0}}, "rise_of_the_top_from_the_clean_face_eV": {"rev-vdW-DF2": 1.05, "r²SCAN+rVV10": 0.98, "optB88-vdW": 1.01, "RPBE": 1.31, "range": "0.33 eV, 30% of their mean size (0.07 eV without RPBE)", "signs": "agree"}, "rates": {"about": "By transition-state theory, at kT/h over the highest in free energy of the top and the two sides, with no tunnelling, diffusion or count of equivalent paths. Where two fragments meet, a constant is per site, and is to be multiplied by both coverages. The adsorbate's atoms vibrate harmonically on a rigid slab, with imaginary modes and those under 50 cm⁻¹ raised to that, which understates the entropy of what is loosely bound. They leave out the layer's own vibrations and the entropy of its arrangements. The products apart have no energy here, so no rise to them is counted.", "°C": [200, 300, 400], "forward": {"rev-vdW-DF2_zero_point_change_to_the_top_eV": -0.1, "rev-vdW-DF2_prefactor_over_the_top_at_300_°C_per_s": "1.1e+13", "log10_rate_constant_per_s": {"rev-vdW-DF2": [11.5, 11.8, 12.0], "r²SCAN+rVV10": [11.5, 11.8, 12.0], "optB88-vdW": [11.1, 11.5, 11.8], "RPBE": [11.1, 11.5, 11.8], "range": [0.4, 0.3, 0.2], "range_without_RPBE": [0.4, 0.3, 0.2]}}, "from_the_gas": {"about": "Of an ideal gas that is trapped at every collision, and then either leaves or takes this step, on 15 sites a nm². It assumes a free way to where the path begins, which may be a ready hole in the layer, so the real chance may be orders of magnitude lower.", "collisions_per_site_and_s_at_10_Pa": [5400.0, 4900.0, 4500.0], "log10_chance_per_collision_if_the_way_in_is_free": {"rev-vdW-DF2": [0.0, 0.0, 0.0], "r²SCAN+rVV10": [0.0, 0.0, 0.0], "optB88-vdW": [0.0, 0.0, 0.0], "RPBE": [-18.8, -16.6, -15.0], "range": [18.8, 16.6, 15.0], "range_without_RPBE": [0.0, 0.0, 0.0]}}}, "in_rev-vdW-DF2": {"apart": {"Rh(CH2CHCH2)3*": "Rh to 3 Rh; C to 1 Rh (×3); C to 2 Rh; H to 1 Rh"}, "along_the_path": {"before": {"eV_against_the_top_on_the_structures_mesh": -0.25, "parting_C23–H24_Å": 1.18, "bonded": "Rh to 3 Rh; C to 1 Rh (×3); C to 2 Rh; H to 1 Rh"}, "top": {"eV_against_the_top_on_the_structures_mesh": 0.0, "parting_C23–H24_Å": 1.61, "bonded": "Rh to 3 Rh; C to 1 Rh (×3); C to 2 Rh; H to 1 Rh"}, "after": {"eV_against_the_top_on_the_structures_mesh": -0.42, "parting_C23–H24_Å": 2.92, "bonded": "Rh to 3 Rh; C to 1 Rh (×3); C to 2 Rh; H to 3 Rh"}}, "at_the_top": {"bonds_to_the_slab_Å": {"Rh1–Rh(s)": [2.62, 2.64, 2.66], "C7–Rh(s)": [2.12], "C10–Rh(s)": [2.14], "C18–Rh(s)": [2.1], "C23–Rh(s)": [2.12, 2.17], "H24–Rh(s)": [1.6]}, "own_bonds_Å": {"Rh1–C2": 2.17, "Rh1–C5": 2.27, "C2–C5": 1.41, "C5–C7": 1.47, "Rh1–C13": 2.22, "C10–C13": 1.48, "Rh1–C15": 2.15, "C13–C15": 1.42, "Rh1–C21": 2.23, "C18–C21": 1.49, "C21–C23": 1.45}, "bader_charge_e": -0.02, "bader_charges_e": {"Rh1": 0.35, "C2": -0.09, "C5": -0.06, "C7": -0.1, "C10": -0.11, "C13": -0.06, "C15": -0.09, "C18": -0.11, "C21": -0.05, "C23": -0.21}, "work_function_eV": {"the_layer_alone": 6.08, "with_it": 5.02}, "wavenumbers_cm-1": "695i 69 85 110 125 151 164 166 189 204 222 229 257 295 331 365 382 396 402 408 419 473 492 498 511 580 633 638 641 734 768 794 866 882 887 923 926 939 953 975 987 1000 1006 1015 1026 1048 1108 1163 1170 1202 1210 1219 1292 1350 1358 1378 1393 1403 1459 1468 1914 2879 2916 2931 2945 2992 2999 2999 3005 3009 3014 3027 3028 3095 3097", "to_the_nearest_spectators_Å": ["H25–O(l) 2.71", "H12–O(l) 3.01", "H24–O(l) 3.05"], "structure_Å": "Rh1 0.00 0.00 2.05; C2 -1.12 0.62 3.80; H3 -1.88 -0.11 4.08; H4 -0.42 0.87 4.60; C5 -1.44 1.58 2.82; H6 -0.84 2.50 2.78; C7 -2.74 1.65 2.16; H8 -3.21 2.64 2.31; H9 -3.43 0.85 2.48; C10 2.85 1.52 2.18; H11 3.04 2.58 2.40; H12 3.77 0.93 2.31; C13 1.75 0.99 3.00; H14 1.25 1.74 3.62; C15 1.63 -0.37 3.39; H16 2.33 -1.09 2.96; H17 1.24 -0.63 4.37; C18 0.11 -3.15 2.05; H19 1.12 -3.13 2.47; H20 -0.35 -4.13 2.29; C21 -0.77 -2.04 2.50; H22 -0.87 -1.95 3.59; C23 -1.98 -1.81 1.73; H24 -2.71 -3.25 1.69; H25 -2.80 -1.32 2.28; Rh(s) -1.38 -0.78 -0.03; Rh(s) 1.37 -0.80 -0.06; Rh(s) 0.01 1.59 -0.09; Rh(s) -2.70 1.56 0.04; Rh(s) 2.69 1.55 0.05; Rh(s) 0.07 -3.15 -0.05; Rh(s) -2.63 -3.08 0.09; O(l) -5.29 -1.57 1.25; O(l) 5.29 -1.44 1.26; O(l) -2.59 -6.27 1.26"}}, "notes": ["In RPBE the reactant lies above the free molecule at this structure, so barriers and rates from that state mean little there."], "doubts": ["The barrier to getting through the layer from the gas has no estimate here, and may be what limits this step.", "Some of these results are doubtful; see the notes after them."], "notes_on_the_results": {"doubts": ["On PET-MAD 8 of 64 starts of Rh(CH2CHCH2)3* on the clean face broke up, so it may split as it lands. Its state is only the lowest that stayed whole."]}, "run_times": ["a search for a fragment's layers with the learned potential PET-MAD (133 atoms): 1,316 s on 16 vCPUs (AMD EPYC).", "anneals by molecular dynamics, and relaxations with a learned potential, and not DFT (108 atoms): 112 s on one shared H100.", "relaxations with a learned potential, and not DFT (108 atoms): 1 s on one shared H100.", "rev-vdW-DF2 relaxation of a slab in our DFT code, 4 runs (108 atoms): 73 to 109 s each on 16 vCPUs (AMD EPYC).", "rev-vdW-DF2 single point on a slab in our DFT code, with a search for lower electronic states, 4 runs (108 to 133 atoms): 65 to 1,660 s each on 16 vCPUs (AMD EPYC, Intel Xeon).", "a search for a fragment's poses with the learned potential PET-MAD (125 atoms): 641 s on 16 vCPUs (AMD EPYC).", "a search for a step's saddles with the learned potential PET-MAD, 4 runs (125 to 133 atoms): 408 to 2,391 s each on 16 vCPUs (AMD EPYC, Intel Xeon).", "a search for a fragment's poses among spectators with the learned potential PET-MAD (133 atoms): 521 s on 16 vCPUs (Intel Xeon).", "rev-vdW-DF2 search for a saddle and its ends in our DFT code, with the learned potential PET-MAD choosing the steps, 4 runs (133 atoms): 1,875 to 3,790 s each on 16 vCPUs (AMD EPYC, Intel Xeon, Intel Xeon 6975P-C).", "r²SCAN+rVV10 single point on a slab in our DFT code, with a search for lower electronic states, 2 runs (108 to 133 atoms): 341 to 503 s each on 16 vCPUs (AMD EPYC).", "optB88-vdW single point on a slab in our DFT code, with a search for lower electronic states, 2 runs (108 to 133 atoms): 108 to 150 s each on 16 vCPUs (AMD EPYC).", "RPBE single point on a slab in our DFT code, with a search for lower electronic states, 2 runs (108 to 133 atoms): 83 to 138 s each on 16 vCPUs (AMD EPYC).", "rev-vdW-DF2 force constants of an adsorbate by finite differences in our DFT code, 5 runs (133 atoms): 1,119 to 1,357 s each on 16 vCPUs (AMD EPYC)."]}